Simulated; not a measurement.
{"formula": "Fe2CoIr3", "space_group": "Cmmm", "property": "Mössbauer parameters", "of": {"nucleus": "193Ir"}, "method": {"name": "r²SCAN", "program": "dft", "known_error": "These runs use the DFT code's usual PAW data, as the ground state did."}, "notes": ["The hyperfine field rests on the calculated magnetic order, leaves out its orbital and dipolar parts, which can be as large, and isn't given as a value. It has hardly been tested at this nucleus, and may be several times off.", "Spin–orbit coupling is left out, which can move the gradients at and beside Ir. In our tests it moved some heavy elements' by next to nothing, and Bi's in Bi₂Se₃ by over half.", "The gradients are those of the magnetic state, whose order, uneven filling of the orbitals or slight distortion can give a site a gradient or an asymmetry that the structure's symmetry forbids.", "The remaining notes are on the crystal's structure and ground state.", "r²SCAN puts the magnetic metals Cr, Fe and Co too low in energy beside many of their compounds, so one that has been made can seem unstable, most of all where that element is among its competing phases.", "r²SCAN can give a metal moments that are too large, or that the real one lacks, and can choose the wrong order."], "caution": "The crystal's structure or ground state is in some doubt; see the notes after the results.", "values": {"sites": {"Ir1": {"isomer_shift_mm_per_s": 0.12, "quadrupole_splitting_mm_per_s": -0.22, "Vzz_1e21_V_per_m2": -1.31, "asymmetry": 0.66, "Vzz_axis": "along c", "contact_hyperfine_field_T": null}, "Ir2": {"isomer_shift_mm_per_s": 0.09, "quadrupole_splitting_mm_per_s": -0.22, "Vzz_1e21_V_per_m2": -1.4, "asymmetry": 0.17, "Vzz_axis": "along c", "contact_hyperfine_field_T": null}}, "mean_isomer_shift_mm_per_s": 0.1}, "structure": {"cell": {"a": 4.228, "b": 12.681, "c": 5.915}, "sites": [["Fe", "2a", 0, 0, 0], ["Fe", "2d", 0, 0, 0.5], ["Fe", "4i", 0, 0.3335, 0], ["Co", "4j", 0, 0.3331, 0.5], ["Ir", "4l", 0, 0.5, 0.2506], ["Ir", "8n", 0, 0.167, 0.2513]], "relaxed_in": "r²SCAN", "starting_structure": "a calculated one from the Alexandria database"}, "ground_state": {"method": "r²SCAN", "program": "dft", "energy_above_hull_meV_per_atom": 79, "magnetic_order": "antiferromagnetic"}, "notes_on_the_results": {"notes": ["The parameters are for atoms at rest. Velocities are for the γ ray of 73 keV. The splitting has the sign of eQVzz, for the ground level's tabulated quadrupole moment Q of +751 mb (Stone, IAEA, INDC(NDS)-0833, 2021). A site's number counts its element's sites in the structure's order.", "At Ir1 the calculation gives a contact hyperfine field of size 14.2 T.", "At Ir2 the calculation gives a contact hyperfine field of size 6.7 T.", "The isomer shift is against Ir metal, from the density at the nucleus by a straight line that is fitted to the measured shifts of 7 sites. So few sites make the known error itself unsure, and five of them are complex ions, which we calculated in salts of our own choice.", "The remaining notes are on the crystal's structure and ground state.", "The crystal's relaxation moved far from the starting structure."]}, "run_times": {"this_property": ["r²SCAN single point with electric field gradients (24 atoms, 616 k-points, spin-polarised): 2.2 min on 16 vCPUs (Intel Xeon).", "r²SCAN single point with electric field gradients on a coarser k-mesh as a check (24 atoms, 270 k-points, spin-polarised): 1.8 min on 16 vCPUs (Intel Xeon).", "Together these used 64 vCPU-minutes."]}}